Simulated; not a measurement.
{"formula": "Ba6Ag5Sn", "space_group": "Immm", "property": "relaxed structure and formation energy", "method": {"name": "r²SCAN", "program": "dft", "known_error": "On alloys and other crystals with few anions or none in our tests, it missed measured formation enthalpies by 0.05 eV per atom and volumes by 1.5% on average. Its competing phases and elements may have used any of our builds. Put on one zero, their energies agreed within 0.13 meV per atom in nine of ten, but about one magnetic run in fifty ended in another state."}, "notes": ["A learned potential took the relaxation's first steps, and DFT finished it. No distortion of lower symmetry was looked for, except any that an order of spins or orbitals brings, so the crystal may be unstable against one.", "The values with spin–orbit coupling rest on a further run, with no atom moved. All the others leave it out.", "The hull is built from a list of measured and predicted phases of these elements, in the same method. Most of those were relaxed by a learned potential and then loosely by DFT, which in a few left the potential's cell as it was.", "In our tests the cohesive energies of 22 transition metals missed by 0.4 eV per atom on average, and a compound carries its elements' errors in proportion.", "The states at the Fermi level are averaged over about 0.1 eV.", "A label such as Ba1 counts that element's sites, in the structure's order.", "The formation energy is relative to bcc Ba, fcc Ag and grey Sn.", "Our list of phases has no other structure of this formula, so none was compared.", "r²SCAN puts grey tin, the reference for Sn, about 0.1 eV per atom too far below white tin, the metal (against the real difference in Mehl et al., arXiv:2010.07168). So a metal's formation energy can be about 0.1 eV too high for each Sn atom, as our fit to measured intermetallics also finds, with a wide scatter. That changes its energy above the hull only where elemental Sn is a competing phase."], "structure": {"cell": {"a": 5.782, "b": 8.304, "c": 17.448}, "sites": [["Ba", "4g", 0, 0.2469, 0], ["Ba", "8l", 0, 0.2497, 0.3334], ["Ag", "2b", 0, 0.5, 0.5], ["Ag", "4i", 0, 0, 0.1669], ["Ag", "4j", 0.5, 0, 0.3347], ["Sn", "2c", 0.5, 0.5, 0]], "relaxed_in": "r²SCAN", "before_relaxation": {"source": "a calculated one from the Alexandria database", "space_group": "Immm", "cell": {"a": 5.843, "b": 8.364, "c": 17.62}, "sites": [["Ba", "4g", 0, 0.2488, 0], ["Ba", "8l", 0, 0.2496, 0.334], ["Ag", "2b", 0, 0.5, 0.5], ["Ag", "4i", 0, 0, 0.1681], ["Ag", "4j", 0.5, 0, 0.3341], ["Sn", "2c", 0.5, 0.5, 0]]}}, "values": {"formation_energy_eV_per_atom": -0.331, "energy_above_hull_meV_per_atom": 67, "cohesive_energy_eV_per_atom": 2.82, "band_gap_eV": 0.0, "states_at_fermi_level_per_eV_per_atom": 0.78, "unenhanced_sommerfeld_coefficient_mJ_per_K2_per_mol_of_atoms": 1.83, "density_g_per_cm3": 5.88, "volume_Å3_per_atom": 34.91, "magnetic_order": "none", "formation_energy_with_spin_orbit_eV_per_atom": -0.33, "band_gap_with_spin_orbit_eV": 0.0, "states_at_fermi_level_with_spin_orbit_per_eV_per_atom": 0.78, "dimensions_of_bonding": 3, "is_polar": false, "nearest_neighbours_Å": {"Ba–Ag": 3.54, "Ba–Sn": 3.57}, "neighbours": {"Ba1": "6 Ag (2 at 3.54, 2 at 3.56 and 2 at 3.57 Å), 2 Sn at 3.57 Å and 6 Ba (5 at 4.10 and 1 at 4.20 Å)", "Ba2": "7 Ag (4 at 3.56, 2 at 3.57 and 1 at 3.60 Å), 1 Sn at 3.57 Å and 6 Ba (4 at 4.10, 1 at 4.15 and 1 at 4.16 Å)", "Ag1": "8 Ba (4 at 3.54 and 4 at 3.57 Å)", "Ag2": "8 Ba (6 at 3.56 and 2 at 3.57 Å)", "Ag3": "8 Ba (4 at 3.56, 2 at 3.57 and 2 at 3.60 Å)", "Sn": "8 Ba at 3.57 Å"}, "lowest_mixture_of_other_formulas": [{"formula": "BaAg", "space_group": "Pnma", "share_of_atoms": 0.5, "formation_energy_eV_per_atom": -0.267, "structure_is_from": "the Materials Project"}, {"formula": "BaAg2", "space_group": "P6/mmm", "share_of_atoms": 0.25, "formation_energy_eV_per_atom": -0.291, "structure_is_from": "the Materials Project"}, {"formula": "Ba2Sn", "space_group": "Pnma", "share_of_atoms": 0.25, "formation_energy_eV_per_atom": -0.769, "structure_is_from": "the Materials Project"}], "energy_above_that_mixture_meV_per_atom": 67}, "notes_on_the_results": {"notes": ["The BaAg₂ in the mixture lies 7 meV per atom below a measured form, which is in space group Imma (COD 2009180).", "No lower state came from starting with parallel or opposed spins."]}, "run_times": {"relaxation_and_ground_state": ["The learned potential PET-MAD, first guess at the structure, which DFT may not use (12 atoms): 15 s on 4 vCPUs (Intel Xeon).", "r²SCAN single point, 11 runs (12 atoms): from 15 s (72 k-points, light settings) to 38 s (72 k-points, spin-polarised, light settings) on 4 vCPUs (AMD EPYC), summing to 5.6 min.", "r²SCAN single point (24 atoms, 36 k-points, spin-polarised, light settings): 15 s on 16 vCPUs (Intel Xeon).", "r²SCAN relaxation (12 atoms, 120 k-points, 5 steps): 14 s on 16 vCPUs (AMD EPYC).", "r²SCAN single point with band energies (12 atoms, 120 k-points, bands at 108 k-points): 19 s on 16 vCPUs (AMD EPYC).", "r²SCAN single point with density of states (12 atoms, 48 k-points, 384-point k-mesh for the density of states): 12 s on 16 vCPUs (AMD EPYC).", "r²SCAN+SOC single point with density of states (12 atoms, 48 k-points, 384-point k-mesh for the density of states): 45 s on 16 vCPUs (AMD EPYC).", "Together these used 51 vCPU-minutes."]}}